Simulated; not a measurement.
{"series": "Guests making the same hops into vacancies of amorphous Ta₄N₅, in which only the guest changes", "guest": "Ga", "host": "amorphous Ta₄N₅", "what": "One Ga atom on a site of Ta, hopping into a vacancy of that site's element beside it. A real glass needn't diffuse by vacancies, which can close up, above all when it's warm.", "method": "Plane-wave PAW DFT in our DFT code, in neutral cells at the host's own lattice, with a Gaussian smearing of 0.1 eV and no vibrational terms. r²SCAN relaxed the atoms to about 0.025 eV/Å, and ran climbing-image elastic bands to 0.06, at the one k-point (¼, ¼, ¼) and without the program's default test that a top has only one unstable direction. Its energies are single points with a search for lower electronic states, on a shifted 2×2×2 mesh, with a smooth cutoff centred on 510 eV, and are extrapolated to no smearing. PBEsol and RPBE have the same structures, scaled to the host's volume in that functional, with no relaxation or search of their own, so a very low barrier can come out negative. They start from r²SCAN's state, or for a foreign guest from V to Ni afresh, with a moment on it.", "search": "The learned potential PET-MAD-S 1.6 tried 24 random vacancies, each with up to three of its nearest like atoms. 24 stayed open at both ends of a hop with a barrier, and each took its easiest such hop. r²SCAN ran 12 of them for the host's own atom, and these are among those that it confirmed. So they aren't a fair sample of all its sites, and probably favour that atom over a guest. A guest starts from that atom's band. The potential also relaxed three bowed paths for it, and r²SCAN ran the lowest that went another way, if that was about as low. Other neighbours' hops, and the vacancy's way back round the guest, weren't tried.", "definitions": "The substitution energy is that of exchanging a host atom for the guest, with both elements as reservoirs. It and the binding count from any lower state to which the host relaxed once its atom was put back (host_settled_by_eV). A vacancy's formation energy is against its own element too. The binding is positive where the guest makes the vacancy cheaper to form. The barrier is the path's top over its start. The activation over the host's own atom is the guest's barrier, less that atom's on the same hop and less the binding. An element's reference is its crystal, relaxed in each functional: orthorhombic (α) Ga; body-centred cubic Ta. A rate is (kT/h) exp(−barrier/kT), with that prefactor assumed, for a guest that is already at the start. It ignores the hop back, and so is no rate of diffusion. Neighbours lie within 0.45 Å of the sum of the two covalent radii. Charges and volumes are Bader's, and are null where the program warned of unstable basins at or beside the guest, and for Be, whose charges proved erratic. Moments are Hirshfeld's, and in a host that is otherwise no magnet a small one on the cell alone may be an artefact. atoms_near lists those within 3.6 Å of the guest, by their x, y and z from it in Å. band is at the one k-point, and gives each image's distance of the guest from its start in Å, and its energy in eV. Of the other bands, an unfinished one was usually stopped as too high, so its top is no saddle, and one to no well ends under 0.05 eV below its top. band's_warnings are the program's own codes. estimated_change_at_a_relaxed_volume_eV comes from the pressures and the bulk modulus, and isn't included in any value.", "lab_check": "This sort of host hasn't been checked. In metallic glasses, changes between guests in the main method's mean activation over the host's own atom missed those in measured activation energies of diffusion by 105% of their size.", "known_errors": "Sites differ, and one guest's barriers in one host scatter by a median 60% of their mean. A missed path leaves a barrier too high. Twice as many bowed paths from another seed moved 48 barriers by a mean of 0.000 eV (0.0% of their mean size). Going from the one k-point to the mesh moved 1309 barriers of voids and vacancies by a mean of 0.05 eV (5% of their mean size), and a 3×3×3 mesh then moved 16 voids' barriers by a mean of 0.02 eV (1% of their mean size). VASP's r²SCAN, on the same structures, differed from 23 barriers by a mean of 0.005 eV (0.5% of their mean size). The test of a top's order left 13 voids' barriers unchanged, 12 of them in metallic glasses. Three more, in trial cells of nitrides, gave no comparison, as the repeat found a lower start. No larger cell was tried.", "the_host": {"cells": "3 periodic cells with no surface, chosen from four or five for a low energy and no strong Bragg peak, though so small a cell can be partly ordered or demixed. Learned potentials quenched them from the melt (NEP89, under 1 GPa, at about 600 K/ps), with springs to keep hot anions from pairing. The learned PET-MAD-S 1.6 annealed each briefly and kept whichever of 330 or more local disturbances, swaps of unlike atoms among them, lowered it, and r²SCAN relaxed it to about zero stress. Such a glass can still settle further, and a deposited film can be more porous, less pure or crystalline.", "atoms_in_a_cell": {"N": 65, "Ta": 52}, "in_r²SCAN_without_spin": {"density_g_cm3": 12.26, "one_cell's_rough_bulk_modulus_GPa": 240, "states_at_the_Fermi_level_per_eV_and_atom": 0.22, "mean_Bader_charges_e": {"N": -1.66, "Ta": 2.08}}}, "over_the_hops": {"on_Ta_sites": {"substitution_energy_eV": {"count": 4, "mean": {"r²SCAN": 1.85, "PBEsol": 2.08, "RPBE": 1.84}, "r²SCAN's_range": [1.14, 2.62], "r²SCAN's_standard_error": 0.31, "methods'_agreement_beyond_0.05_eV": {"on_each_member's_sign": {"agree": 4, "disagree": 0}, "on_each_pair's_order": {"agree": 6, "disagree": 0}}}, "binding_to_the_vacancy_eV": {"count": 2, "mean": {"r²SCAN": 0.11, "PBEsol": -0.03, "RPBE": 0.15}, "r²SCAN's_range": [-0.09, 0.32], "r²SCAN's_standard_error": 0.2, "methods'_agreement_beyond_0.05_eV": {"on_each_member's_sign": {"agree": 1, "disagree": 0, "too_close_to_tell": 1}, "on_each_pair's_order": {"agree": 1, "disagree": 0}}}, "barrier_eV": {"count": 2, "mean": {"r²SCAN": 0.42, "PBEsol": 0.28, "RPBE": 0.42}, "r²SCAN's_range": [0.06, 0.78], "r²SCAN's_standard_error": 0.36, "methods'_agreement_beyond_0.05_eV": {"on_each_member's_sign": {"agree": 2, "disagree": 0}, "on_each_pair's_order": {"agree": 1, "disagree": 0}}}, "activation_over_the_host's_own_atom_eV": {"count": 1, "mean": {"r²SCAN": -0.52, "PBEsol": -0.61, "RPBE": -0.58}, "methods'_agreement_beyond_0.05_eV": {"on_each_member's_sign": {"agree": 1, "disagree": 0}}}}}, "hops": [{"hop": 1, "cell": 1, "between_sites_of": "Ta", "no_barrier": "From both sites the guest relaxed to within 1 Å of one place, so it makes no hop between them.", "substitution_energy_eV": {"r²SCAN": 2.62, "PBEsol": 2.78, "RPBE": 2.52}, "binding_to_the_vacancy_eV": {"r²SCAN": 0.32, "PBEsol": 0.26, "RPBE": 0.34}, "barrier_of_the_host's_own_atom_eV": {"r²SCAN": 1.34, "PBEsol": 1.49, "RPBE": 1.34}, "vacancy's_formation_energy_with_no_guest_eV": {"PBEsol": 1.95, "RPBE": 0.97}, "in_r²SCAN": {"with_no_vacancy": {"distance_from_the_site_Å": 0.4, "neighbours": {"N": {"count": 4, "shortest_Å": 1.91, "mean_Å": 1.96}, "Ta": {"count": 5, "shortest_Å": 2.97, "mean_Å": 3.0}}, "charge_e": 1.68, "volume_Å³": 8.7, "moment_μB": 0.0}, "at_the_start": {"neighbours": {"N": {"count": 3, "shortest_Å": 1.81, "mean_Å": 1.9}, "Ta": {"count": 4, "shortest_Å": 3.07, "mean_Å": 3.18}}, "charge_e": 1.64, "volume_Å³": 10.5, "moment_μB": 0.0, "atoms_near": "N -0.71 1.14 -1.22; N 0.40 -1.36 1.23; N 0.91 1.32 1.20; N -0.39 -2.24 -1.20; N 2.29 1.19 -1.45; N -2.48 -0.31 1.67; Ta 1.50 -0.01 2.68; Ta 1.13 -2.94 0.02; Ta -1.37 -1.65 2.37; Ta 0.70 2.65 -1.81; N 2.50 -1.73 -1.25; N -1.80 2.55 1.14; Ta 2.65 2.06 0.40; Ta -1.82 1.31 2.67; Ta -2.25 2.54 -1.05; N 0.44 -0.58 -3.51; N -0.44 -0.38 3.55"}}}, {"hop": 2, "cell": 1, "between_sites_of": "Ta", "no_binding": "Beside the vacancy the guest led to an arrangement that is lower for the host's own atom too, and that gain would count as binding.", "barrier_eV": {"r²SCAN": 0.06, "PBEsol": 0.09, "RPBE": 0.18}, "end_over_start_eV": {"r²SCAN": -0.8, "PBEsol": -0.81, "RPBE": -0.56}, "substitution_energy_eV": {"r²SCAN": 1.14, "PBEsol": 1.6, "RPBE": 1.19}, "barrier_of_the_host's_own_atom_eV": {"r²SCAN": 0.24, "PBEsol": 0.23, "RPBE": 0.36}, "vacancy's_formation_energy_with_no_guest_eV": {"r²SCAN": 3.36, "PBEsol": 3.97, "RPBE": 2.84}, "log10_of_the_hop's_rate_per_s": {"100 °C": {"r²SCAN": 12.1, "PBEsol": 11.7, "RPBE": 10.4, "spread": 1.7}, "400 °C": {"r²SCAN": 12.7, "PBEsol": 12.5, "RPBE": 11.8, "spread": 0.9}}, "host_settled_by_eV": {"r²SCAN": 0.04}, "in_r²SCAN": {"with_no_vacancy": {"distance_from_the_site_Å": 0.9, "neighbours": {"N": {"count": 2, "shortest_Å": 1.98, "mean_Å": 2.03}, "Ta": {"count": 6, "shortest_Å": 2.58, "mean_Å": 2.91}}, "charge_e": 0.22, "volume_Å³": 16.2, "moment_μB": 0.0}, "at_the_start": {"neighbours": {"N": {"count": 2, "shortest_Å": 1.9, "mean_Å": 1.91}, "Ta": {"count": 5, "shortest_Å": 2.61, "mean_Å": 3.0}}, "charge_e": 0.78, "volume_Å³": 13.8, "moment_μB": 0.0, "atoms_near": "N 0.60 -1.20 -1.35; N 1.61 -0.05 1.03; N -2.26 -1.22 -0.19; Ta -2.47 0.84 -0.16; N 1.61 1.67 -1.26; Ta 0.81 0.48 -2.84; N -0.41 -1.53 2.60; Ta 0.94 -0.13 2.94; Ta 2.38 1.92 0.67; Ta -0.29 2.59 1.79; N -1.16 -0.36 -3.02; N -2.26 2.22 1.33; Ta -2.07 -1.85 -2.04; N -0.71 0.99 3.24; Ta 0.31 3.29 -1.12; Ta 3.38 -0.93 0.75"}, "at_the_top": {"neighbours": {"N": {"count": 4, "shortest_Å": 1.92, "mean_Å": 2.13}, "Ta": {"count": 2, "shortest_Å": 2.66, "mean_Å": 2.78}}, "charge_e": 1.0, "volume_Å³": 13.4, "moment_μB": 0.0, "atoms_near": "N 0.77 -0.74 -1.59; N 1.77 0.47 0.71; N -2.09 -0.74 -0.59; N -0.26 -0.94 2.12; Ta -2.25 1.31 -0.56; Ta 1.14 0.46 2.63; N 1.76 2.20 -1.62; N -0.56 1.55 2.91; Ta 0.91 0.97 -3.12; Ta -0.15 3.11 1.41; N -1.03 0.16 -3.28; Ta -1.98 -1.38 -2.48; Ta 2.51 2.40 0.29; Ta -1.90 -0.06 2.94; Ta 3.53 -0.42 0.39; N -2.12 2.74 0.93"}, "moving_most_across_the_top": "the guest", "at_the_end": {"neighbours": {"N": {"count": 4, "shortest_Å": 1.88, "mean_Å": 1.95}, "Ta": {"count": 4, "shortest_Å": 3.22, "mean_Å": 3.29}}, "charge_e": 1.75, "volume_Å³": 9.3, "moment_μB": 0.0}, "jump_Å": 2.91, "neighbours_left_behind": 5, "other_atoms_that_moved_over_1_Å": ["N 1.2"], "band": [[0.0, 0.0], [0.7, 0.1], [0.9, -0.02], [1.1, 0.02], [1.2, 0.06], [1.5, 0.09], [1.8, -0.16], [2.0, -0.08], [3.0, -0.86], [3.0, -0.84], [2.9, -0.8]], "band's_warnings": ["neb_end_point"], "moved_with_spin": false, "rise_in_the_cell's_pressure_from_start_to_top_GPa": -0.53, "estimated_change_at_a_relaxed_volume_eV": {"barrier": 0.01}}}, {"hop": 3, "cell": 3, "between_sites_of": "Ta", "no_barrier": "From both sites the guest relaxed to within 1 Å of one place, so it makes no hop between them.", "no_binding": "The guest's places with and without the vacancy are 1.9 Å apart, so the difference between two sites would count as binding.", "doubts": ["At the start, the guest lies over 1 Å from its place in the hop of the host's own atom."], "substitution_energy_eV": {"r²SCAN": 1.98, "PBEsol": 2.15, "RPBE": 1.94}, "barrier_of_the_host's_own_atom_eV": {"r²SCAN": 0.69, "PBEsol": 0.67, "RPBE": 0.8}, "vacancy's_formation_energy_with_no_guest_eV": {"r²SCAN": 1.88, "PBEsol": 2.37, "RPBE": 1.44}, "in_r²SCAN": {"with_no_vacancy": {"distance_from_the_site_Å": 0.3, "neighbours": {"N": {"count": 3, "shortest_Å": 1.91, "mean_Å": 1.98}, "Ta": {"count": 6, "shortest_Å": 2.63, "mean_Å": 3.0}}, "charge_e": 1.12, "volume_Å³": 10.9, "moment_μB": 0.0}, "at_the_start": {"neighbours": {"N": {"count": 4, "shortest_Å": 1.84, "mean_Å": 1.93}, "Ta": {"count": 4, "shortest_Å": 2.97, "mean_Å": 3.12}}, "charge_e": 1.77, "volume_Å³": 9.0, "moment_μB": 0.0, "atoms_near": "N -0.30 -0.27 -1.80; N -0.15 -1.27 1.39; N 1.18 1.55 0.13; N -1.40 0.97 1.10; N 1.76 -1.77 -1.04; Ta -0.17 2.47 1.64; Ta -0.89 -0.19 2.84; Ta 0.71 2.96 -1.15; Ta 0.51 -1.83 -2.65; Ta -1.15 -2.92 1.33; N 3.16 -0.34 1.31; N -2.39 -2.54 -0.16; Ta -1.46 0.59 -3.13; N -2.79 1.23 -1.73; N -0.63 2.47 -2.50"}}}, {"hop": 4, "cell": 3, "between_sites_of": "Ta", "barrier_eV": {"r²SCAN": 0.78, "PBEsol": 0.47, "RPBE": 0.66}, "end_over_start_eV": {"r²SCAN": -0.75, "PBEsol": -1.02, "RPBE": -0.71}, "substitution_energy_eV": {"r²SCAN": 1.64, "PBEsol": 1.81, "RPBE": 1.72}, "binding_to_the_vacancy_eV": {"r²SCAN": -0.09, "PBEsol": -0.31, "RPBE": -0.04}, "activation_over_the_host's_own_atom_eV": {"r²SCAN": -0.52, "PBEsol": -0.61, "RPBE": -0.58}, "barrier_of_the_host's_own_atom_eV": {"r²SCAN": 1.38, "PBEsol": 1.4, "RPBE": 1.28}, "vacancy's_formation_energy_with_no_guest_eV": {"r²SCAN": 1.38, "PBEsol": 1.85, "RPBE": 1.02}, "log10_of_the_hop's_rate_per_s": {"100 °C": {"r²SCAN": 2.4, "PBEsol": 6.5, "RPBE": 4.0, "spread": 4.1}, "400 °C": {"r²SCAN": 7.3, "PBEsol": 9.6, "RPBE": 8.2, "spread": 2.3}}, "in_r²SCAN": {"with_no_vacancy": {"distance_from_the_site_Å": 0.4, "neighbours": {"N": {"count": 4, "shortest_Å": 1.88, "mean_Å": 1.97}, "Ta": {"count": 7, "shortest_Å": 2.9, "mean_Å": 3.12}}, "charge_e": 1.66, "volume_Å³": 9.2, "moment_μB": 0.0}, "at_the_start": {"neighbours": {"N": {"count": 4, "shortest_Å": 1.85, "mean_Å": 1.96}, "Ta": {"count": 6, "shortest_Å": 2.69, "mean_Å": 3.06}}, "charge_e": 1.66, "volume_Å³": 9.2, "moment_μB": 0.0, "atoms_near": "N -1.80 -0.40 -0.14; N 1.08 1.51 -0.44; N 1.53 -0.46 1.10; N 0.40 -0.74 -1.95; Ta 2.45 -0.27 -1.07; N -1.07 0.42 2.55; N -0.60 -2.07 1.99; Ta -1.78 -0.72 -2.31; Ta 2.36 1.53 1.34; Ta -2.73 0.80 1.33; Ta -1.80 -2.54 0.47; Ta 0.74 -0.42 3.15; N -0.29 -3.19 -0.71; N -1.74 2.78 1.36"}, "at_the_top": {"neighbours": {"N": {"count": 3, "shortest_Å": 1.84, "mean_Å": 1.91}, "Ta": {"count": 5, "shortest_Å": 2.63, "mean_Å": 2.97}}, "charge_e": 1.64, "volume_Å³": 9.1, "moment_μB": 0.0}, "moving_most_across_the_top": "the guest", "at_the_end": {"neighbours": {"N": {"count": 5, "shortest_Å": 1.94, "mean_Å": 2.04}, "Ta": {"count": 6, "shortest_Å": 2.9, "mean_Å": 3.05}}, "charge_e": 1.71, "volume_Å³": 8.5, "moment_μB": 0.0}, "jump_Å": 2.86, "neighbours_left_behind": 6, "other_atoms_that_moved_over_1_Å": [], "band": [[0.0, 0.0], [0.4, 0.22], [0.9, 0.59], [1.2, 0.66], [1.5, 0.79], [2.2, 0.4], [2.8, -0.53], [2.9, -0.75]], "moved_with_spin": false, "rise_in_the_cell's_pressure_from_start_to_top_GPa": -0.38, "estimated_change_at_a_relaxed_volume_eV": {"barrier": 0.0}}}], "run_times": ["r²SCAN relaxations and elastic bands in our DFT code, for a hop into a vacancy, 4 runs (116 atoms): 47 to 61 s each on one H200.", "searches for lower electronic states, and single points in r²SCAN, PBEsol and RPBE, in our DFT code, 5 runs (116 to 117 atoms): 42 to 170 s each on one H200.", "a search for paths on the learned potential PET-MAD-S 1.6, 4 runs (116 atoms): 354 to 457 s each on 4 vCPUs (AMD EPYC).", "r²SCAN relaxations and elastic bands in our DFT code, for a hop into a vacancy, 4 runs (116 atoms): 19 to 87 s each on one H100.", "searches for lower electronic states, and single points in r²SCAN, PBEsol and RPBE, in our DFT code, 8 runs (116 to 117 atoms): 46 to 133 s each on one H100.", "r²SCAN relaxations in our DFT code, of a guest on the host's site, 4 runs (117 atoms): 190 to 370 s each on 8 vCPUs (AMD EPYC).", "searches for lower electronic states, and single points in r²SCAN, PBEsol and RPBE, in our DFT code, 3 runs (117 atoms): 910 to 1,105 s each on 16 vCPUs (AMD EPYC).", "r²SCAN relaxation of an element's crystal in our DFT code, 2 runs (1 to 4 atoms): 11 to 23 s each on 8 vCPUs (AMD EPYC).", "PBEsol relaxation of an element's crystal in our DFT code, 2 runs (1 to 4 atoms): 8 to 18 s each on 8 vCPUs (AMD EPYC).", "RPBE relaxation of an element's crystal in our DFT code, 2 runs (1 to 4 atoms): 9 to 18 s each on 8 vCPUs (AMD EPYC)."]}